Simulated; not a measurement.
{"formula": "LaZnIn5", "space_group": "P4/mmm", "property": "surface energy and work function", "of": {"face": "(1 0 0)", "terminations": ["LaZnIn2, with 3 In at 2.43 Å beneath it as cut", "3 In, with LaZnIn2 at 2.43 Å beneath it as cut"]}, "method": {"name": "r²SCAN on a slab", "program": "dft", "known_error": "In our r²SCAN tests, work functions were 0.2 eV too low on average and up to 0.7 (37 faces of 16 crystals), and five elements' mean surface energies within 21% of measurement; compounds' are untested."}, "notes": ["The surface stress is rough: in our test on one face of a metal, it went from 0.8 to 1.9 N/m with the mesh and the thickness.", "The cut breaks 16.2 In–In (3.34 to 3.44 Å), 10.8 La–In (3.34 to 3.44 Å) and 5.4 Zn–In (2.86 Å) bonds per nm², for the two new faces together.", "The slab's two sides differ, so its energy and stress are their means, and any pair of numbers is in the order of the terminations.", "The slab is bare and stoichiometric. A learned potential (PET-OMat) chose its cut and starting positions, from which r²SCAN relaxed it, with its middle held. A reconstruction may have been missed, and no other thickness was tried."], "values": {"mean_surface_energy_J_per_m2": 0.62, "work_function_eV": [3.57, 4.17], "mean_tensile_surface_stress_averaged_over_directions_N_per_m": 1.8, "outer_atoms_move_out_from_slab_middle_A": [{"La": -0.04, "Zn": -0.08, "In": 0.17}, {"In": 0.14}]}, "structure": {"cell": {"a": 4.865, "c": 7.593}, "sites": [["La", "1a", 0, 0, 0], ["Zn", "1b", 0, 0, 0.5], ["In", "1c", 0.5, 0.5, 0], ["In", "4i", 0, 0.5, 0.3011]], "relaxed_in": "r²SCAN", "starting_structure": "a calculated one from the Alexandria database", "slab": {"atoms": 21, "thickness_A": 14.6, "surface_cell": {"a": 4.87, "b": 7.59, "gamma": 90.0}}}, "ground_state": {"method": "r²SCAN", "program": "dft", "energy_above_hull_meV_per_atom": 37, "magnetic_order": "none"}, "notes_on_the_results": {"notes": ["Another cut of this face gives 0.63 J/m²."]}, "run_times": {"this_property": ["The learned potential PET-OMat, first guess at the structure, which DFT may not use (7 atoms): 13 s on 4 vCPUs (AMD EPYC).", "The learned potential PET-OMat, screening and relaxations of candidate slabs, 3 runs (at most 112 atoms): from 34 s (1 face) to 4.5 min (13 faces) on 16 vCPUs (AMD EPYC), summing to 5.8 min.", "r²SCAN relaxation in a fixed cell, 5 runs (cell with vacuum): from 21 s (14 atoms, 64 k-points, 5 steps) to 2.5 min (35 atoms, 24 k-points, 6 steps) on 16 vCPUs, summing to 5.9 min.", "r²SCAN single point, 6 runs: from 9 s (14 atoms, 576 k-points) to 67 s (42 atoms, 48 k-points, cell with vacuum) on 16 vCPUs (AMD EPYC), summing to 3.0 min.", "r²SCAN single point, 4 runs: from 40 s (7 atoms, 1,296 k-points) to 2.6 min (7 atoms, 1,248 k-points) on 4 vCPUs (Intel Xeon), summing to 6.1 min.", "Together these used 4.3 vCPU-hours.", "These runs were for 5 cuts of its faces together."]}}